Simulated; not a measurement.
{"material": "amorphous Zr₀.₆Ta₀.₄O₂.₂ on GaP", "family": "amorphous insulators on silicon, germanium and other cubic channels", "design": {"channel": "GaP", "host": "Zr", "guest": "Ta", "share": 0.4, "nitrogen": 0}, "what": "one cell of amorphous Zr₀.₆Ta₀.₄O₂.₂", "formula": "Ta12Zr18O66", "method": "Quenched from the melt with the learned potential PET-MAD, which also gave the vibrations, and relaxed with its cell in r²SCAN (our DFT code). The gap with vibrations is from one snapshot, so its difference from the gap at rest is noisy. A gap is at Γ. It passes over one filled level for every 20 anions, and up to as many empty ones that are spread over fewer than ten atoms. The optical permittivity is from r²SCAN in VASP.", "check_against_measurements": {"summary": "This method failed its check, against internal photoemission from one group on 12 channels and photoemission from seven groups on silicon. Between channels, a change in the insulator's conduction edge over the channel's valence edge was 0.68 eV off (root mean square), where 0.5 was allowed and predicting no change gives 0.70. A change of insulator was 0.69 eV off for electrons, against 0.64, and 0.87 for holes, against 0.92. Without silica, both were about twice as far off as predicting no change. Against internal photoemission, the conduction edges of insulators other than silica lay 0.5 eV too low on silicon, on average, and 0.5 eV too high on germanium. Barriers for holes were 0.7 eV too high on average, and Al₂O₃'s and HfO₂'s on silicon 0.9 to 2.3 eV too high. Nine of the alloy channels weren't compared, SiGe among them. The channel's gap, which the barrier for electrons subtracts, is unchecked, as are the density, the permittivity and the bonds.", "properties": {}}, "caveats": ["By our own rule, a cell is partly crystallised if its cations' strongest Bragg peak is over half a perfect crystal's. Glassy ones have 0.15 to 0.4 of it, and some lie between.", "The hybrid's gaps of these glasses can miss those of real films by about 2 eV either way. Silica's is 9.9 eV against a measured 8.9 (Afanas'ev and Stesmans, 2000)."], "quench_ps": 13.8, "partly_crystallised": false, "density_g_cm3": 6.1, "optical_permittivity_zz": 4.316, "gap_ev": {"r2scan": 4.024, "hse06": 5.127, "dielectric_dependent_pbe0": 5.725, "dielectric_dependent_pbe0_with_vibrations": 5.543}, "cations": {"Ta": {"anions_around": 5.917, "median_bond_angstrom": 1.98}, "Zr": {"anions_around": 6.333, "median_bond_angstrom": 2.121}}, "largest_force_left_ev_angstrom": 0.039, "structure_from_learned_potential": {"lattice_angstrom": [[10.959, 0.0, 0.0], [0.0, 10.959, 0.0], [0.0, 0.0, 10.959]], "sites_fractional": [["Ta", 0.2293, 0.6852, 0.2493], ["O", 0.1163, 0.4864, 0.2921], ["Ta", 0.7399, 0.5538, 0.6065], ["O", 0.9049, 0.6402, 0.2542], ["O", 0.9025, 0.7186, 0.9024], ["O", 0.9864, 0.1831, 0.1997], ["Ta", 0.4369, 0.0799, 0.6112], ["Ta", 0.2759, 0.6977, 0.7198], ["Zr", 0.2235, 0.9098, 0.9647], ["Zr", 0.3396, 0.4252, 0.6368], ["Zr", 0.6574, 0.9658, 0.3867], ["Zr", 0.4362, 0.9043, 0.2179], ["Zr", 0.9644, 0.6743, 0.0707], ["O", 0.0557, 0.0378, 0.531], ["O", 0.1025, 0.6478, 0.733], ["O", 0.5207, 0.4118, 0.6075], ["O", 0.8184, 0.6692, 0.714], ["O", 0.4627, 0.3062, 0.3768], ["Ta", 0.114, 0.4784, 0.8332], ["O", 0.594, 0.5983, 0.2332], ["O", 0.1969, 0.2828, 0.1936], ["O", 0.6603, 0.7947, 0.9215], ["O", 0.3932, 0.9445, 0.0438], ["O", 0.6174, 0.6644, 0.5778], ["O", 0.1169, 0.7094, 0.3841], ["O", 0.5068, 0.2602, 0.8498], ["Zr", 0.5183, 0.643, 0.4242], ["O", 0.7547, 0.3684, 0.5908], ["O", 0.2876, 0.0513, 0.5141], ["Zr", 0.1661, 0.2107, 0.5693], ["O", 0.9596, 0.1533, 0.9738], ["O", 0.9941, 0.7995, 0.5665], ["O", 0.2416, 0.8247, 0.6114], ["O", 0.6361, 0.0664, 0.9697], ["O", 0.5501, 0.9787, 0.5291], ["Zr", 0.1377, 0.1868, 0.0476], ["O", 0.1244, 0.0023, 0.1024], ["O", 0.5189, 0.812, 0.3755], ["O", 0.033, 0.1685, 0.6986], ["O", 0.5824, 0.1943, 0.6094], ["Zr", 0.46, 0.1046, 0.9343], ["O", 0.8752, 0.9292, 0.7281], ["O", 0.1358, 0.755, 0.1191], ["O", 0.6762, 0.327, 0.167], ["Ta", 0.9686, 0.7791, 0.7493], ["O", 0.5455, 0.5706, 0.9757], ["O", 0.0635, 0.2591, 0.4266], ["Ta", 0.0144, 0.3466, 0.2882], ["O", 0.4419, 0.1842, 0.101], ["O", 0.8702, 0.5977, 0.4974], ["Zr", 0.72, 0.6308, 0.8959], ["O", 0.4333, 0.015, 0.7637], ["O", 0.1133, 0.323, 0.9196], ["O", 0.8914, 0.8575, 0.091], ["O", 0.6204, 0.8805, 0.1873], ["O", 0.6685, 0.2035, 0.3668], ["O", 0.2875, 0.5257, 0.7983], ["Zr", 0.6544, 0.3039, 0.764], ["O", 0.2513, 0.0927, 0.9296], ["O", 0.3446, 0.2307, 0.6464], ["O", 0.5096, 0.0628, 0.2898], ["O", 0.0769, 0.5636, 0.9771], ["Zr", 0.9647, 0.9911, 0.195], ["O", 0.0854, 0.8684, 0.8418], ["Zr", 0.7126, 0.9185, 0.042], ["Zr", 0.8203, 0.23, 0.0851], ["O", 0.0028, 0.8997, 0.3419], ["O", 0.3938, 0.7292, 0.1572], ["Ta", 0.9003, 0.0585, 0.6211], ["O", 0.8014, 0.0399, 0.4874], ["O", 0.355, 0.5871, 0.3543], ["Ta", 0.536, 0.2375, 0.2326], ["O", 0.2745, 0.8579, 0.312], ["Ta", 0.6206, 0.3203, 0.4856], ["Ta", 0.9255, 0.7346, 0.409], ["O", 0.8068, 0.1759, 0.7162], ["O", 0.2645, 0.3784, 0.4766], ["Zr", 0.2947, 0.4074, 0.295], ["O", 0.7889, 0.0619, 0.1691], ["O", 0.7778, 0.8164, 0.3932], ["O", 0.9089, 0.3878, 0.1335], ["O", 0.4512, 0.4004, 0.1776], ["O", 0.3195, 0.7809, 0.8595], ["O", 0.2813, 0.5427, 0.1427], ["Zr", 0.7685, 0.4973, 0.2326], ["O", 0.1592, 0.3697, 0.6846], ["O", 0.792, 0.5821, 0.0587], ["O", 0.9504, 0.4446, 0.786], ["Zr", 0.9413, 0.2654, 0.8249], ["Zr", 0.1607, 0.8967, 0.4674], ["Ta", 0.4646, 0.5685, 0.1202], ["O", 0.6807, 0.4928, 0.7715], ["O", 0.653, 0.4894, 0.4187], ["O", 0.7732, 0.2967, 0.914], ["O", 0.8675, 0.3996, 0.3549], ["O", 0.3748, 0.617, 0.5999]]}, "structure_after_r2scan": {"lattice_angstrom": [[11.032, -0.097, 0.167], [-0.097, 10.896, 0.022], [0.167, 0.022, 11.03]], "sites_fractional": [["Ta", 0.2245, 0.6722, 0.2554], ["O", 0.1223, 0.4948, 0.2918], ["Ta", 0.7489, 0.5588, 0.6154], ["O", 0.9024, 0.6412, 0.2569], ["O", 0.902, 0.7225, 0.9073], ["O", 0.9882, 0.1864, 0.2013], ["Ta", 0.4309, 0.0921, 0.615], ["Ta", 0.2688, 0.7067, 0.7197], ["Zr", 0.2283, 0.9115, 0.9695], ["Zr", 0.3244, 0.433, 0.6271], ["Zr", 0.6529, 0.9593, 0.3882], ["Zr", 0.4376, 0.8931, 0.2205], ["Zr", 0.9634, 0.6782, 0.0746], ["O", 0.0533, 0.0462, 0.5088], ["O", 0.0942, 0.6509, 0.7313], ["O", 0.4909, 0.4389, 0.5469], ["O", 0.8182, 0.6731, 0.7235], ["O", 0.4516, 0.2843, 0.3707], ["Ta", 0.1046, 0.4818, 0.8323], ["O", 0.5936, 0.6063, 0.231], ["O", 0.1963, 0.2842, 0.1955], ["O", 0.6641, 0.7932, 0.9265], ["O", 0.3923, 0.9422, 0.0498], ["O", 0.6267, 0.6575, 0.5722], ["O", 0.1131, 0.7082, 0.3941], ["O", 0.5252, 0.2576, 0.8543], ["Zr", 0.5187, 0.6295, 0.4274], ["O", 0.7379, 0.3773, 0.5894], ["O", 0.285, 0.059, 0.5186], ["Zr", 0.1632, 0.2112, 0.5625], ["O", 0.9719, 0.1491, 0.9754], ["O", 0.9822, 0.8174, 0.5682], ["O", 0.2263, 0.8347, 0.617], ["O", 0.6363, 0.0598, 0.9743], ["O", 0.5402, 0.9947, 0.5252], ["Zr", 0.1442, 0.1892, 0.0474], ["O", 0.1263, 0.0034, 0.1057], ["O", 0.5184, 0.8059, 0.383], ["O", 0.0479, 0.1421, 0.7021], ["O", 0.5726, 0.2137, 0.6157], ["Zr", 0.4668, 0.1038, 0.9374], ["O", 0.8767, 0.9352, 0.7418], ["O", 0.136, 0.7456, 0.1291], ["O", 0.6815, 0.3215, 0.1618], ["Ta", 0.97, 0.7869, 0.758], ["O", 0.5478, 0.568, 0.9761], ["O", 0.0527, 0.2677, 0.4293], ["Ta", 0.0159, 0.3519, 0.2894], ["O", 0.4384, 0.185, 0.1008], ["O", 0.8783, 0.5968, 0.5041], ["Zr", 0.7206, 0.6289, 0.9018], ["O", 0.4313, 0.0227, 0.7649], ["O", 0.1188, 0.3262, 0.9185], ["O", 0.8951, 0.8593, 0.0941], ["O", 0.6226, 0.8719, 0.1886], ["O", 0.6636, 0.2066, 0.3667], ["O", 0.2757, 0.5296, 0.7901], ["Zr", 0.6755, 0.2981, 0.7675], ["O", 0.258, 0.0935, 0.933], ["O", 0.3387, 0.2427, 0.6502], ["O", 0.5168, 0.0548, 0.28], ["O", 0.0712, 0.5668, 0.975], ["Zr", 0.9655, 0.9935, 0.1976], ["O", 0.0888, 0.8681, 0.8491], ["Zr", 0.7172, 0.9163, 0.0455], ["Zr", 0.8305, 0.2315, 0.0859], ["O", 0.0049, 0.8959, 0.3384], ["O", 0.3881, 0.7237, 0.1569], ["Ta", 0.9055, 0.0477, 0.6134], ["O", 0.7941, 0.0285, 0.494], ["O", 0.3553, 0.5824, 0.3542], ["Ta", 0.5378, 0.23, 0.2289], ["O", 0.2755, 0.851, 0.3169], ["Ta", 0.6105, 0.3261, 0.4794], ["Ta", 0.9247, 0.737, 0.4099], ["O", 0.8248, 0.1811, 0.6985], ["O", 0.2545, 0.3739, 0.472], ["Zr", 0.301, 0.3996, 0.2929], ["O", 0.7921, 0.0622, 0.1687], ["O", 0.7771, 0.8132, 0.3935], ["O", 0.9147, 0.3909, 0.1344], ["O", 0.4623, 0.4002, 0.1838], ["O", 0.3196, 0.7845, 0.8581], ["O", 0.2876, 0.5318, 0.1448], ["Zr", 0.7678, 0.495, 0.2315], ["O", 0.144, 0.3695, 0.6797], ["O", 0.7932, 0.5816, 0.0609], ["O", 0.9444, 0.436, 0.7895], ["Zr", 0.9595, 0.2512, 0.8193], ["Zr", 0.1586, 0.897, 0.4652], ["Ta", 0.4685, 0.5681, 0.1228], ["O", 0.6792, 0.4883, 0.7763], ["O", 0.6561, 0.4821, 0.3949], ["O", 0.7887, 0.2783, 0.9113], ["O", 0.8695, 0.4039, 0.354], ["O", 0.3691, 0.632, 0.5997]]}, "run_times": ["r²SCAN and HSE06 on the channel's crystal in our DFT code (8 atoms): 15 s on 16 vCPUs (AMD EPYC).", "melt, quench and vibrations of the glass with PET-MAD, 6 runs (96 atoms): 2,016 to 2,925 s each on 4 vCPUs (AMD EPYC).", "r²SCAN relaxation of the glass in our DFT code, 6 runs (96 atoms): 234 to 653 s each on 16 vCPUs (AMD EPYC, Intel Xeon).", "levels of the glass in our DFT code, once with HSE06 and twice with dielectric-dependent PBE0, 6 runs (96 atoms): 194 to 673 s each on 16 vCPUs (AMD EPYC, Intel Xeon).", "melt and quench of the insulator on the channel with PET-MAD, 10 runs (212 atoms): 837 to 1,239 s each on 16 vCPUs (AMD EPYC).", "r²SCAN relaxation of the stack in our DFT code, 10 runs (212 atoms): 173 to 340 s each on 16 vCPUs (AMD EPYC, Intel Xeon)."]}